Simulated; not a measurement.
{"formula": "MnNi2InN", "space_group": "P4/mmm", "property": "electric field gradients and quadrupole couplings", "method": {"name": "r²SCAN", "program": "our DFT code", "known_error": "In our tests on 74 crystals, none a known magnet or with a U, 83 quadrupole couplings lay typically 10% from the measured ones, but small ones can be far off, and in four salts with nearly degenerate d orbitals Fe's Mössbauer splittings were mostly 1.6 to 3 times too large."}, "notes": ["The gradients are for atoms at rest. Vzz is the tensor's principal value of largest size. A coupling is the size of eQVzz/h, for the isotope's tabulated quadrupole moment Q (Stone, IAEA, INDC(NDS)-0833, 2021).", "Spin–orbit coupling is left out, which can move the gradients at and beside In. In our tests it moved some heavy elements' by next to nothing, and Bi's in Bi₂Se₃ by over half.", "The gradient at Ni is less sure than the known error says. In our repeats of gradients over 0.3 × 10²¹ V/m² that passed our other checks, our DFT code's and VASP's sizes differed by over a quarter at 17 of 48 sites of Ni and 12 of 44 of Ir, against 4% of all others.", "The gradients are those of the magnetic state, whose order, uneven filling of the orbitals or slight distortion can give a site a gradient or an asymmetry that the structure's symmetry forbids. Where it makes a site's atoms differ, the largest is given. An NQR line leaves out the hyperfine field of that order, which would split it.", "The remaining notes are on the crystal's structure and ground state.", "r²SCAN can give a metal moments that are too large, or that the real one lacks, and can choose the wrong order."], "caution": "Some of these results are doubtful; see the notes after them.", "values": {"sites": {"Mn": {"Vzz_1e21_V_per_m2": -11.1, "asymmetry": 0.0, "isotope": "55Mn", "quadrupole_coupling_size_MHz": 88.2, "highest_NQR_line_MHz": 26.5}, "Ni": {"Vzz_1e21_V_per_m2": 1.35, "asymmetry": 0.14, "isotope": "61Ni", "quadrupole_coupling_size_MHz": 5.29, "highest_NQR_line_MHz": 2.65}, "In": {"Vzz_1e21_V_per_m2": 3.86, "asymmetry": 0.0, "Vzz_axis": "along c", "isotope": "115In", "quadrupole_coupling_size_MHz": 72.1, "highest_NQR_line_MHz": 12.0}, "N": {"Vzz_1e21_V_per_m2": -3.12, "asymmetry": 0.0, "isotope": "14N", "quadrupole_coupling_size_MHz": 1.54, "highest_NQR_line_MHz": 1.16}}}, "structure": {"cell": {"a": 3.946, "c": 3.841}, "sites": [["Mn", "1a", 0, 0, 0], ["Ni", "2e", 0, 0.5, 0.5], ["In", "1c", 0.5, 0.5, 0], ["N", "1b", 0, 0, 0.5]], "relaxed_in": "r²SCAN", "starting_structure": "a calculated one from the Alexandria database"}, "ground_state": {"method": "r²SCAN", "program": "our DFT code", "energy_above_hull_meV_per_atom": 112, "magnetic_order": "antiferromagnetic"}, "notes_on_the_results": {"notes": ["By Löwdin's projections, In's p orbital along the axis of Vzz holds 0.82 electrons, and the two across it 0.89 each on average. These counts move charge from anions to cations, so they compare only between sites with like neighbours, and to about 0.03 electron. In our tests an imbalance of under 0.2 electron followed the gradient poorly.", "At Mn, Ni and N, a coarser mesh of k-points may change the gradient by up to a quarter, or by 0.04 × 10²¹ V/m² where it is small."]}, "run_times": {"this_property": ["Our DFT code, r²SCAN single point with electric field gradients, 2 runs (10 atoms, spin-polarised): 18 s (1,536 k-points) and 45 s (3,388 k-points) on 16 vCPUs.", "Our DFT code, r²SCAN single point (10 atoms, 810 k-points, spin-polarised): 22 s on 16 vCPUs (Intel Xeon).", "Together these used 23 vCPU-minutes."]}}